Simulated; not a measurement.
{"formula": "HfVO4", "space_group": "P2/c", "property": "band gap and magnetic moments under pressure", "method": {"name": "r²SCAN+U (U = 1 eV on V), from cells of slightly less and more volume with the shape and atoms relaxed, at 0 K", "program": "dft", "known_error": "In our tests of r²SCAN on nine mostly stiff crystals without moments, the gap's dE/d ln V was on average 1.0 eV from the measured one and its dE/dP 7 meV per GPa, though a soft crystal's error per GPa can be many times that, and those tests say nothing of a magnet's slopes."}, "notes": ["The slopes leave out spin–orbit coupling, which can change them.", "The remaining notes are on the crystal's structure and ground state.", "r²SCAN+U can choose the wrong magnetic order, or give one to a crystal that really has none.", "A U can give moments to a compound with one d electron that really has none, as it does the metal SrVO₃, and VO₂, whose ions really pair."], "caution": "Some of these results are doubtful; see the notes after them.", "structure": {"cell": {"a": 4.852, "b": 5.116, "c": 5.002, "beta": 96.78}, "sites": [["Hf", "2e", 0, 0.2389, 0.25], ["V", "2f", 0.5, 0.6985, 0.25], ["O", "4g", 0.2365, 0.0789, 0.5948], ["O", "4g", 0.2527, 0.4359, 0.9822]], "relaxed_in": "r²SCAN+U (U = 1 eV on V)", "starting_structure": "a calculated one from the Alexandria database"}, "values": {"gap_slope_with_pressure_meV_per_GPa": -3.0, "gap_slope_with_log_volume_eV": 0.72, "least_direct_gap_slope_with_log_volume_eV": 0.88, "log_moment_slope_with_log_volume": 0.4, "hydrostatic_bulk_modulus_GPa": 242}, "ground_state": {"method": "r²SCAN+U", "program": "dft", "energy_above_hull_meV_per_atom": 13, "band_gap_eV": 1.18, "band_gap_with_spin_orbit_eV": 1.18, "magnetic_order": "antiferromagnetic"}, "notes_on_the_results": {"notes": ["With 2% less and more volume (steps of 0.02 in ln V), and the shape and atoms relaxed, in the same magnetic order, the pressure changes by +5.09 and −4.60 GPa, which is a bulk modulus of 242 GPa. Each 1% of volume changes a by 0.27%, b by 0.48% and c by 0.24%, and the angles too.", "The r²SCAN+U gap changes by −15 meV when squeezed and by +13 meV when stretched, so dE/d ln V is 0.72 eV and dE/dP is −3.0 meV per GPa.", "The least direct gap changes by −19 meV when squeezed and by +16 meV when stretched, so its dE/d ln V is 0.88 eV and its dE/dP is −3.6 meV per GPa.", "The integral of the spin density's size, which is 0.20 μB per atom, changes by −0.78% when squeezed and by +0.81% when stretched, so d ln m/d ln V is 0.40.", "A slope of under 1 eV in the volume is within the method's error, so even its sign is unsure."]}, "run_times": {"this_property": ["r²SCAN+U relaxation in a fixed cell, 7 runs (24 atoms, 168 k-points, spin-polarised): from 43 s (3 steps) to 1.7 min (6 steps) on 16 vCPUs (AMD EPYC), summing to 8.6 min.", "r²SCAN+U single point with band energies, 3 runs (24 atoms, 168 k-points, spin-polarised): from 31 s (bands at 43 k-points) to 51 s (bands at 67 k-points) on 16 vCPUs (AMD EPYC), summing to 2.0 min.", "Together these used 2.8 vCPU-hours."]}}